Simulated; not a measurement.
{"defect": "one of the stack's own Ge–Ge bonds", "passivant": "2 H", "place": "0.0 Å into the Ge from interface 1, Ge(001) under GeO₂", "stack": "GeO₂ on Ge(001) (model 2)", "series": ["the passivants of one bond (at Ge2–Ge106, one of the stack's own Ge–Ge bonds) in a stack of GeO₂ on Ge(001) (model 2), by the passivant"], "model": "The clean cell has 192 atoms and is 11.4 × 11.4 Å in the plane. It repeats 18 Å of Ge and 10 Å of amorphous GeO₂, with no vacuum. In the plane the Ge has r²SCAN's lattice constant (a = 5.677 Å). The film is one small, fully bonded network of about 3.7 g/cm³, which stands in for the glass. The channel's atoms with one, two and three bonds to O number 3, 6 and 1 at interface 1, and 3, 3 and 4 at interface 2. The cell is one of 48 networks that were annealed by switching bonds under a model of springs, with four H atoms on chosen sorts of site. The learned potential PET-MAD relaxed the lowest, and r²SCAN chose among eight for a low energy, a clean gap, a small field in the channel and a usual density. The cell was aged until 47 anneals and pushes with PET-MAD proposed nothing that r²SCAN put 0.01 eV lower. r²SCAN then relaxed its atoms and its period. A real interface has many local structures, and this is only one.", "method": "Plane-wave PAW DFT in our DFT code, with waves that fade out about a cutoff of 510 eV and end at 561, the one k-point (¼, ¼, ¼) and 0.01 eV of Gaussian smearing. The meta-GGA r²SCAN and the screened hybrid HSE06 each relaxed all the atoms, at a fixed lattice. The learned potential PET-MAD, which knows no charge, relaxed 44 starts of the bare defect and 54 with the passivant, and proposed their forms. Rough neutral single points, and then the relaxed states' orbitals, suggested which charges could be stable with the Fermi level between about -1.6 and 2.0 eV on HSE06's scale below. No charge past ±4 was tried, nor past ±2 in a cell that differs from the clean one only by an O atom or an added H. r²SCAN relaxed the likeliest forms, and any that were built by rule, with the charge +2, +1 or 0 when bare and +2, +1 or 0 with the passivant. In each charge that the bare defect or the passivated one held, it also relaxed any new form among the lowest two that another learned potential found from those forms and 32 or more distortions. For the bare and the passivated defect that search had two rounds, whose starts and forms are counted together, repeats included. The second had more and other distortions, and handed up to twice as many forms to r²SCAN. HSE06 relaxed the lowest of them, and further starts. Each charge's lowest state was then solved again with a free spin and a search for lower electronic states. A charge counts only if it stays at the defect, and its periodic images are removed by this study's own solution of Komsa and Pasquarello's model for layered dielectrics. The single points are only of the charges that HSE06 holds. So small a cell can't show a shallow level. A layer's band edges are calculated apart, in the same functional on a k-mesh, and lined up by the potential at its inner atoms. They are the bulk material's, and lack a thin layer's confinement, though a monolayer's are those of the lone sheet. A crystal's have r²SCAN's shift from spin–orbit coupling, which nothing else has, and a glass's lie in the tails of its bands. No energy has vibrations or temperature.", "known_errors": "Against 10 measured activation energies of H₂'s reaction with dangling bonds and of the H's loss, with zero-point terms, HSE06 was 0.35 eV off on average (16% of their size). That missed our marks, but beat predicting no change between like cases. The others' mean misses were: HISS 0.36 eV (17%), r²SCAN 0.39 eV (18%). At the Si and Ge of a channel, its barriers counted from H₂ in the gas were on average 0.33 eV too low (21%), and its energies to free an H atom 0.48 eV too high (18%). Some of the measured barriers count from H₂ dissolved in the oxide, which could move that first error by 0.1 eV (6%) either way. Those are all in Si, SiGe, SiC or SiO₂, and no other material's, passivant's or step's energy was checked. r²SCAN's anharmonic X–H stretches were on average 2.6% from 12 measured ones, some of them on free surfaces. That failed our check, as it did no better between like cases than predicting no change. Against 10 measured levels of dangling bonds at Si and SiC under SiO₂, HSE06 was 0.58 eV off on average (28% of the gap). That failed our check, as it did no better between like cases than predicting no change. On Si its +1/0 levels were on average 0.31 eV too low (28%), and its 0/−1 levels 0.13 eV too high (12%). On SiC those of a C adatom over a second-layer C, which may not be the measured centre, were 2.01 eV too high (62%). Against 46 measured levels of main-group defects in bulk crystals, placed in the middle of such stacks' channels, HSE06 gave a value for 43, and was 0.13 eV off on average (7% of the gap). That missed our marks, but beat predicting no change between like cases. Against 24 measured levels of transition metals placed likewise, HSE06 was 0.18 eV off on average (13% of the gap). That passed our check. Against 9 measured levels in insulators, which are less surely assigned, HSE06 gave a value for 7, and was 0.54 eV off on average (8% of the insulator's calculated gap), mostly too low. That missed our marks, but beat predicting no change between like cases. Against 36 measured valence offsets at insulators, HSE06 was 0.73 eV off on average (36% of their size), mostly too low. That missed our marks, but beat predicting no change between like cases. HSE06's isotropic hyperfine couplings were a median of 22% from 9 measured ones. That missed our marks, but beat predicting no change between like cases. This stack's HSE06 barrier for holes from Ge into amorphous GeO₂, as a mean over its interfaces, is 0.71 eV (18%) under the median of 3 laboratories' measurements, which span 0.9 eV. A 4×4 k-mesh moved r²SCAN's formation energies of seven defects by up to 0.03 eV (about 1%) in a stack on Si that is 12 Å wide, and a Si vacancy's by 0.18 eV (about 5%) in one of 11 Å. The search for forms had one round unless the method says two, and it can miss a lower one, above all in a glass. After one round, a harder search put some charge over 0.1 eV lower in r²SCAN in 18 of 70 random defects, by 0.55 eV on average (19% of those formation energies) and up to 1.3. After two, a third round did so in 8 of 50 others, by 0.47 eV on average (23% of those formation energies) and up to 1.0. A state with fewer than two unpaired electrons had our DFT code's light search for lower electronic states, and its standard one lowered none of 180 such states. In 139 defects, VASP's r²SCAN levels on the same structures differed by 0.02 eV on average (0.8% of the first layer's HSE06 gap). In 73 cases drawn at random, a wider search from another seed found a passivated form over 0.1 eV lower in r²SCAN for 21, by up to 3.44 eV (74% of its binding energy). In 69 cases, VASP's r²SCAN binding energy on the same structures differed by 0.03 eV on average (0.5%).", "notes": ["In HSE06's charge +2 the passivant has left the defect's own atoms, and bonds to O152 and O153.", "In HSE06's charge +1 the passivant has left the defect's own atoms, and bonds to O134 and O153.", "In HSE06's charge +1 and 0 the named bond is still whole, and another has broken.", "The lone interstitial: In HSE06's charge +1 it brings the new bonds Ge51–H193 and Ge60–H193. In HSE06's charge −1 it brings the new bond Ge50–H193.", "Bare: Other charges were tried only in r²SCAN, which gave none that HSE06 took up. This cell can't show a shallow level.", "With the passivant: In charge +2 the atoms ended in different forms in HSE06 and r²SCAN, so part of their difference is one of structure.", "With the passivant: The defect may have further levels in its own layer's wider gap, since a charge whose orbital lies in the bands of Ge can't be kept on it here.", "With the passivant: At a level outside the gap of Ge, one of the two charges would in time give its carrier to those bands. It stays at the defect here, since this thin cell's gap is wider or its own atoms hold it."], "conventions": "Edges, levels and orbitals count from each functional's own valence edge of Ge, where that layer comes nearest to the bare defect, though a lone interstitial inside that layer counts from the edge at its own place. A built-in field makes that edge vary with depth, which moves any energy that changes the charge. A binding energy is what it takes to remove the passivant, and a reaction energy is negative where passivation gives energy off. An energy at an edge or at mid-gap has the Fermi level there in Ge, and each defect in its lowest held charge. Atoms keep their numbers in the clean stack, added ones follow those, and z runs across the layers. Each near atom is at its periodic image nearest the defect, so a bond may cross the cell's edge. An IAO charge is an atom's charge in our DFT code's intrinsic atomic orbitals.", "band_edges_eV": {"HSE06": {"Ge": {"valence": 0.0, "conduction": 0.67}, "amorphous GeO₂": {"valence": -3.23, "conduction": 1.95}}, "HISS": {"Ge": {"valence": 0.0, "conduction": 0.93}, "amorphous GeO₂": {"valence": -3.71, "conduction": 2.57}}, "TASK": {"Ge": {"valence": 0.0, "conduction": 0.73}, "amorphous GeO₂": {"valence": -2.81, "conduction": 2.42}}, "r²SCAN": {"Ge": {"valence": 0.0, "conduction": 0.26}, "amorphous GeO₂": {"valence": -2.55, "conduction": 1.39}}, "G₀W₀ from HSE06, in the bulk crystal, on HSE06's scale, with no like correction to the defect's levels": {"known_error": "G₀W₀'s edges aren't shown to be better than the hybrids'.", "Ge": {"valence": -0.51, "conduction": 0.27}}}, "binding_energy_eV": {"against 2 free H atoms": {"with both in charge 0": {"HSE06": 4.75, "HISS": 4.75, "r²SCAN": 4.86}, "at the valence edge": {"HSE06": 4.75, "HISS": 4.8, "r²SCAN": 4.86}, "at mid-gap": {"HSE06": 4.75, "HISS": 4.75, "r²SCAN": 4.86}, "at the conduction edge": {"HSE06": 4.75, "HISS": 4.75, "r²SCAN": 4.86}}, "against 2 separate atoms of interstitial H, as found at one place 8.6 Å into the Ge": {"at the valence edge, where HSE06 gives that the charge +1": {"HSE06": 2.79, "r²SCAN": 2.99}, "at mid-gap, where HSE06 gives that the charge +1": {"HSE06": 3.46, "r²SCAN": 3.25}, "at the conduction edge, where HSE06 gives that the charge −1": {"HSE06": 2.82, "r²SCAN": 3.16}}}, "reaction_energy_at_mid-gap_eV": {"exchanging atoms with H₂ molecules": {"HSE06": -0.22, "HISS": -0.23, "r²SCAN": -0.19}}, "effect on the gap of Ge": {"bare, it is neutral across the gap; with the passivant, it is neutral across the gap": ["HSE06", "TASK", "r²SCAN"], "bare, it is neutral across the gap; with the passivant, it has a deep level in the gap": ["HISS"]}, "lowest_held_charges_as_the_Fermi_level_rises_through_that_gap": {"bare": {"HSE06": ["0"], "HISS": ["0"], "TASK": ["0"], "r²SCAN": ["0"]}, "passivated": {"HSE06": ["0"], "HISS": ["+2", "0"], "TASK": ["0"], "r²SCAN": ["0"]}}, "charge_transition_levels_eV": {"bare": "No deep level was found.", "passivated": {"+2/+1, which are never the lowest together in HSE06": {"HSE06": 0.11, "HISS": 0.25, "TASK": -0.03, "r²SCAN": -0.05}, "+2/0": {"HSE06": -0.08, "HISS": 0.03, "TASK": -0.5, "r²SCAN": -0.24}, "+1/0, which are never the lowest together in HSE06": {"HSE06": -0.26, "HISS": -0.2, "TASK": -0.96, "r²SCAN": -0.43}}}, "agreement_of_the_functionals": {"spread_of_the_binding_energy_at_mid-gap": "0.11 eV, or 2% of HSE06's binding energy", "all_give_the_reaction_with_the_elements_one_sign": true}, "bare_at_mid-gap_in_HSE06": [{"charge": "0", "net_spin_moment_mu_B": 0, "atoms": [{"atom": "Ge2", "bonds_angstrom": {"O175": 1.794, "Ge8": 2.451, "Ge125": 2.514, "Ge106": 2.542}, "bond_angles_degrees": [100.3, 103.5, 109.1, 110.1, 110.1, 123.5], "iao_charge": 0.48, "iao_charge_in_the_clean_stack": 0.48}, {"atom": "Ge106", "bonds_angstrom": {"O134": 1.759, "O153": 1.788, "Ge97": 2.436, "Ge2": 2.542}, "bond_angles_degrees": [96.0, 104.0, 111.0, 112.6, 113.5, 119.8], "iao_charge": 0.88, "iao_charge_in_the_clean_stack": 0.88}], "distances_across_the_defect_angstrom": {"Ge2–Ge106": 2.54}, "largest_move_of_a_host_atom_angstrom": {"within 5 Å": 0.01, "beyond": 0.01}, "included_correction_for_periodic_images_eV": 0.0}], "passivated_in_HSE06": [{"charge": "+2", "net_spin_moment_mu_B": 0, "atoms": [{"atom": "H193", "bonds_angstrom": {"O152": 0.989}, "iao_charge": 0.4}, {"atom": "H194", "bonds_angstrom": {"O153": 0.986}, "iao_charge": 0.41}, {"atom": "Ge2", "bonds_angstrom": {"O175": 1.788, "Ge8": 2.46, "Ge125": 2.509, "Ge106": 2.574}, "bond_angles_degrees": [99.7, 103.5, 105.5, 108.7, 108.9, 128.7], "iao_charge": 0.52, "iao_charge_in_the_clean_stack": 0.48}, {"atom": "Ge106", "bonds_angstrom": {"O134": 1.778, "O153": 2.016, "Ge97": 2.455, "Ge2": 2.574}, "bond_angles_degrees": [92.9, 104.6, 112.1, 113.4, 117.0, 117.0], "iao_charge": 0.76, "iao_charge_in_the_clean_stack": 0.88}], "distances_across_the_defect_angstrom": {"Ge2–Ge106": 2.57}, "new_bonds_angstrom": {"O152–H193": 0.99, "O153–H194": 0.99}, "largest_move_of_a_host_atom_angstrom": {"within 5 Å": 0.49, "beyond": 0.11}, "included_correction_for_periodic_images_eV": 0.37}, {"charge": "+1", "net_spin_moment_mu_B": 1, "atoms": [{"atom": "H193", "bonds_angstrom": {"O134": 1.025}, "iao_charge": 0.39}, {"atom": "H194", "bonds_angstrom": {"O153": 0.98}, "iao_charge": 0.39}, {"atom": "Ge2", "bonds_angstrom": {"O175": 1.79, "Ge8": 2.442, "Ge125": 2.539, "Ge106": 2.607}, "bond_angles_degrees": [101.9, 104.7, 106.7, 109.1, 114.7, 120.4], "iao_charge": 0.5, "iao_charge_in_the_clean_stack": 0.48}, {"atom": "Ge106", "bonds_angstrom": {"O134": 1.958, "Ge97": 2.476, "Ge2": 2.607}, "bond_angles_degrees": [98.8, 107.0, 114.8], "iao_charge": 0.44, "iao_charge_in_the_clean_stack": 0.88}, {"atom": "O153", "bonds_angstrom": {"H194": 0.98, "Ge110": 1.751}, "bond_angles_degrees": [114.3], "iao_charge": -0.8, "iao_charge_in_the_clean_stack": -0.82}], "distances_across_the_defect_angstrom": {"Ge2–Ge106": 2.61}, "new_bonds_angstrom": {"O134–H193": 1.02, "O153–H194": 0.98}, "broken_bonds_angstrom": {"Ge106–O153": 2.64}, "largest_move_of_a_host_atom_angstrom": {"within 5 Å": 0.94, "beyond": 0.29}, "hirshfeld_spins": {"Ge106": 0.44, "Ge2": 0.12}, "hyperfine_couplings_MHz": [{"atom": "Ge106", "isotope": "Ge-73", "isotropic": -300.0, "principal_values": [-345.2, -278.3, -276.6]}, {"atom": "O153", "isotope": "O-17", "isotropic": -41.4, "principal_values": [-55.8, -34.3, -34.0]}, {"atom": "O134", "isotope": "O-17", "isotropic": -31.2, "principal_values": [-44.2, -25.0, -24.4]}, {"atom": "Ge2", "isotope": "Ge-73", "isotropic": -26.0, "principal_values": [-40.0, -19.4, -18.6]}], "localised_orbitals": [{"eV": -0.85, "spin": "up", "filling": 1.0, "share_on_the_near_atoms": 0.51, "largest_shares": {"Ge106": 0.25, "Ge2": 0.08}}, {"eV": 0.45, "spin": "down", "filling": 0.0, "share_on_the_near_atoms": 0.67, "largest_shares": {"Ge106": 0.3, "Ge2": 0.12, "Ge97": 0.06, "Ge8": 0.06}}], "included_correction_for_periodic_images_eV": 0.1}, {"charge": "0", "net_spin_moment_mu_B": 0, "atoms": [{"atom": "H193", "bonds_angstrom": {"Ge2": 1.518}, "iao_charge": -0.01}, {"atom": "H194", "bonds_angstrom": {"O175": 0.976}, "iao_charge": 0.39}, {"atom": "Ge2", "bonds_angstrom": {"H193": 1.518, "Ge125": 2.428, "Ge8": 2.458, "Ge106": 2.479}, "bond_angles_degrees": [100.4, 106.0, 110.0, 111.4, 112.0, 116.7], "iao_charge": 0.05, "iao_charge_in_the_clean_stack": 0.48}, {"atom": "Ge106", "bonds_angstrom": {"O134": 1.775, "O153": 1.779, "Ge97": 2.415, "Ge2": 2.479}, "bond_angles_degrees": [104.9, 104.9, 110.3, 110.7, 111.9, 114.2], "iao_charge": 0.9, "iao_charge_in_the_clean_stack": 0.88}, {"atom": "O175", "bonds_angstrom": {"H194": 0.976, "Ge122": 1.745}, "bond_angles_degrees": [107.4], "iao_charge": -0.83, "iao_charge_in_the_clean_stack": -0.82}], "distances_across_the_defect_angstrom": {"Ge2–Ge106": 2.48}, "new_bonds_angstrom": {"Ge2–H193": 1.52, "O175–H194": 0.98}, "broken_bonds_angstrom": {"Ge2–O175": 2.96}, "largest_move_of_a_host_atom_angstrom": {"within 5 Å": 1.2, "beyond": 0.92}, "included_correction_for_periodic_images_eV": 0.0, "near_atoms_angstrom": {"Ge2": [0.36, 0.49, -1.02], "H193": [1.35, -0.04, 0.0], "O175": [0.27, -2.03, 0.53], "Ge106": [-1.15, 2.02, 0.23], "O134": [-2.16, 0.96, 1.22], "H194": [-0.56, -2.48, 0.79], "Ge8": [-0.97, -1.18, -2.24], "O153": [-0.3, 3.24, 1.21], "Ge125": [1.85, 1.72, -2.49], "Ge122": [1.57, -3.18, 0.72], "O135": [2.17, 2.16, 2.12], "Ge120": [-2.7, -2.45, -0.87], "O133": [3.67, 0.19, 0.86], "O167": [-2.14, -3.27, 0.66], "O158": [2.94, -2.44, 1.49], "Ge110": [1.36, 3.6, 1.53], "Ge91": [-2.83, 1.16, 2.82], "Ge130": [3.5, -0.93, 2.17], "Ge97": [-2.51, 3.3, -1.31], "O183": [0.03, -1.93, 3.97], "O156": [1.79, -4.11, -0.74], "O186": [0.87, -4.36, 1.79], "Ge107": [-2.77, -4.11, 2.08]}}], "hydrogen's_vibrations_in_r²SCAN": {"charge": "0", "stretches_with_only_that_bond's_atoms_moving_per_cm": [{"bond": "Ge2–H193", "length_angstrom": 1.518, "with_H": {"harmonic": 2166, "anharmonic_fundamental": 2099}, "with_D": {"harmonic": 1542, "anharmonic_fundamental": 1508}}, {"bond": "O175–H194", "length_angstrom": 0.98, "with_H": {"harmonic": 3430, "anharmonic_fundamental": 3154}, "with_D": {"harmonic": 2497, "anharmonic_fundamental": 2352}}], "harmonic_modes_of_its_H_with_all_other_atoms_held_per_cm": [510, 636, 666, 1107, 2153, 3327], "their_zero_point_energy_eV": {"H": 0.521, "D": 0.368}}, "higher_forms_with_the_passivant": {"charge +2": {"r²SCAN": [{"eV_higher": 0.06, "net_spin_moment_mu_B": 0, "new_bonds_angstrom": {"Ge91–O104": 2.18, "O134–H193": 0.99, "O136–H194": 0.99}}, {"eV_higher": 0.25, "net_spin_moment_mu_B": 0, "new_bonds_angstrom": {"O134–H193": 1.0, "O153–H194": 0.99}}, {"eV_higher": 0.37, "net_spin_moment_mu_B": 0, "new_bonds_angstrom": {"O153–H193": 0.99, "O175–H194": 1.02}}, {"eV_higher": 0.47, "net_spin_moment_mu_B": 0, "new_bonds_angstrom": {"O133–H194": 1.0, "O139–H193": 0.98}}, {"eV_higher": 0.56, "net_spin_moment_mu_B": 0, "new_bonds_angstrom": {"O139–H194": 0.99, "O175–H193": 1.02}}, {"eV_higher": 0.72, "net_spin_moment_mu_B": 0, "new_bonds_angstrom": {"Ge2–H193": 1.55, "Ge106–O139": 1.92, "O184–H194": 0.97}, "broken_bonds_angstrom": {"Ge2–Ge106": 3.78}}, {"eV_higher": 0.98, "net_spin_moment_mu_B": 0, "new_bonds_angstrom": {"Ge2–H193": 1.7, "Ge106–H193": 1.72, "O184–H194": 0.98}, "broken_bonds_angstrom": {"Ge2–Ge106": 3.4}}, {"eV_higher": 1.15, "net_spin_moment_mu_B": 0, "new_bonds_angstrom": {"Ge97–H193": 1.65, "Ge106–H193": 1.69, "O184–H194": 0.98}, "broken_bonds_angstrom": {"Ge97–Ge106": 3.17}}, {"eV_higher": 2.07, "net_spin_moment_mu_B": 0, "new_bonds_angstrom": {"Ge2–H193": 1.65, "Ge2–H194": 1.68, "Ge106–H193": 1.8, "Ge125–H194": 1.73}, "broken_bonds_angstrom": {"Ge2–Ge106": 3.42, "Ge2–Ge125": 3.32}}, {"eV_higher": 2.27, "net_spin_moment_mu_B": 0, "new_bonds_angstrom": {"Ge2–H194": 1.7, "Ge106–H193": 1.51, "Ge125–H194": 1.69}, "broken_bonds_angstrom": {"Ge2–Ge125": 3.34, "Ge97–Ge106": 3.57}}]}, "charge +1": {"r²SCAN": [{"eV_higher": 1.18, "net_spin_moment_mu_B": 1, "new_bonds_angstrom": {"Ge2–H193": 1.53, "O184–H194": 1.02}, "broken_bonds_angstrom": {"Ge2–Ge106": 3.1}}, {"eV_higher": 1.27, "net_spin_moment_mu_B": 1, "new_bonds_angstrom": {"Ge2–H193": 1.77, "Ge106–H193": 1.68, "O184–H194": 0.97}, "broken_bonds_angstrom": {"Ge2–Ge106": 3.39}}, {"eV_higher": 1.31, "net_spin_moment_mu_B": 1, "new_bonds_angstrom": {"Ge106–H193": 1.55, "O184–H194": 0.97}, "broken_bonds_angstrom": {"Ge2–Ge106": 3.85}}, {"eV_higher": 1.94, "net_spin_moment_mu_B": 1, "new_bonds_angstrom": {"Ge2–H193": 1.75, "Ge2–H194": 1.73, "Ge106–H193": 1.7, "Ge125–H194": 1.67}, "broken_bonds_angstrom": {"Ge2–Ge106": 3.39, "Ge2–Ge125": 3.35}}, {"eV_higher": 2.43, "net_spin_moment_mu_B": 1, "new_bonds_angstrom": {"Ge2–H194": 1.54, "Ge106–H193": 1.51}, "broken_bonds_angstrom": {"Ge2–Ge125": 3.03, "Ge97–Ge106": 3.67}}]}, "charge 0": {"r²SCAN": [{"eV_higher": 0.22, "net_spin_moment_mu_B": 0, "new_bonds_angstrom": {"O134–H193": 1.02, "O153–H194": 0.98}, "broken_bonds_angstrom": {"Ge106–O153": 2.78}}, {"eV_higher": 0.81, "net_spin_moment_mu_B": 0, "new_bonds_angstrom": {"Ge2–H194": 1.56, "Ge91–Ge106": 2.47, "O134–H193": 0.97}, "broken_bonds_angstrom": {"Ge2–Ge106": 4.21, "Ge91–O134": 3.42}}, {"eV_higher": 1.0, "net_spin_moment_mu_B": 0, "new_bonds_angstrom": {"Ge2–H194": 1.55, "Ge106–H193": 1.54}, "broken_bonds_angstrom": {"Ge2–Ge106": 3.83}}, {"eV_higher": 1.49, "net_spin_moment_mu_B": 0, "new_bonds_angstrom": {"Ge106–H193": 1.55, "O184–H194": 0.97}, "broken_bonds_angstrom": {"Ge2–Ge106": 3.36}}, {"eV_higher": 1.6, "net_spin_moment_mu_B": 0, "new_bonds_angstrom": {"Ge106–H193": 1.53, "O184–H194": 0.97}, "broken_bonds_angstrom": {"Ge2–Ge106": 4.26}}, {"eV_higher": 1.71, "net_spin_moment_mu_B": 0, "new_bonds_angstrom": {"Ge106–H193": 1.62, "Ge125–H194": 1.57}, "broken_bonds_angstrom": {"Ge2–Ge106": 3.56, "Ge2–Ge125": 3.07}}]}}, "run_times": ["r²SCAN relaxation in our DFT code, 43 runs (192 to 193 atoms): 68 to 2,062 s each on 16 vCPUs (AMD EPYC, AMD EPYC 9755, Intel Xeon, Intel Xeon 6975P-C).", "search of the defect's forms with the learned potential PET-MAD, 6 runs (192 to 194 atoms): 174 to 296 s each on 16 vCPUs (AMD EPYC, Intel Xeon).", "r²SCAN single point with a search for lower states in our DFT code, 5 runs (192 to 193 atoms): 164 to 675 s each on 16 vCPUs (AMD EPYC, Intel Xeon, Intel Xeon 6975P-C).", "r²SCAN rough single points on the proposed forms in our DFT code, 16 runs (192 to 194 atoms): 61 to 243 s each on 16 vCPUs (AMD EPYC, AMD EPYC 9755, Intel Xeon).", "relaxations with a learned potential, and not DFT, 15 runs (192 to 194 atoms): 5 to 17 s each on one shared H100.", "HSE06 relaxation in our DFT code, 8 runs (192 to 193 atoms): 273 to 1,228 s each on 32 vCPUs (AMD EPYC, AMD EPYC 9755, Intel Xeon).", "HSE06 single point with a search for lower states in our DFT code (192 atoms): 41 s on one H200.", "HSE06 single point with a search for lower states in our DFT code, 4 runs (192 to 193 atoms): 791 to 1,729 s each on 32 vCPUs (AMD EPYC, Intel Xeon).", "HISS single point with a search for lower states in our DFT code, 4 runs (192 to 194 atoms): 56 to 59 s each on one H100.", "HISS single point with a search for lower states in our DFT code (192 atoms): 61 s on one H200.", "TASK single point with a search for lower states in our DFT code, 4 runs (192 to 194 atoms): 13 to 17 s each on one H100.", "TASK single point with a search for lower states in our DFT code (192 atoms): 150 s on 16 vCPUs (AMD EPYC).", "r²SCAN relaxation in our DFT code, 41 runs (192 to 194 atoms): 12 to 31 s each on one H100.", "r²SCAN single point with a search for lower states in our DFT code, 8 runs (194 atoms): 12 to 18 s each on one H100.", "HSE06 relaxation in our DFT code, 4 runs (194 atoms): 18 to 29 s each on one H100.", "HSE06 single point with a search for lower states in our DFT code, 3 runs (194 atoms): 42 to 47 s each on one H100.", "r²SCAN displacements of hydrogen in our DFT code (194 atoms): 1,855 s on 16 vCPUs (AMD EPYC 9755)."]}